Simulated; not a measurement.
{"formula": "AgGa3As2Se2", "space_group": "P-4m2", "property": "second-order optical susceptibility", "method": {"name": "r²SCAN perturbation theory to third order, for the electrons at low frequency with the ions held", "program": "The DFT code, with our own scripts for the figures over directions", "known_error": "The error of these figures isn't known, since our tests against measurement counted no such run."}, "notes": ["The response has local fields but no excitons, and keeps r²SCAN's own gap, which is about 0.4 eV on its k-mesh, though a mesh can miss the band edges.", "The remaining notes are on the crystal's structure and ground state.", "r²SCAN puts Cu's and Ag's filled d levels too high, so such a compound's gap is typically 0.6 to 1.1 eV too narrow, and can close."], "caution": "Some of these results are doubtful; see the notes after them.", "structure": {"cell": {"a": 3.992, "c": 11.979}, "sites": [["Ag", "1a", 0, 0, 0], ["Ga", "1d", 0, 0, 0.5], ["Ga", "2f", 0.5, 0.5, 0.2637], ["As", "2g", 0, 0.5, 0.3815], ["Se", "2g", 0, 0.5, 0.855]], "relaxed_in": "r²SCAN", "starting_structure": "a calculated one, made by putting other elements into a structure from the Materials Project or the Crystallography Open Database and relaxing it with the learned potential PET-OMat"}, "values": {"powder_d_pm_per_V": null, "largest_d_with_pump_and_harmonic_polarised_alike_pm_per_V": null}, "ground_state": {"method": "r²SCAN", "program": "dft", "energy_above_hull_meV_per_atom": 16, "magnetic_order": "none"}, "notes_on_the_results": {"notes": ["This run failed a check, so its figures are only in these notes, as calculated, and aren't given as values. In r²SCAN the least direct gap is only 0.45 eV, under our limit of 0.7 eV, below which a response of third order depends strongly on the gap, and may not be converged.", "d = χ⁽²⁾/2 in pm/V, with x, y and z along a, b and c: d₃₁ = +24.0, and symmetry gives the rest.", "Kurtz and Perry's root mean square over orientations, as for a powder, is 20.2 pm/V. With the pump and its harmonic polarised alike, d reaches 27.7 pm/V, at θ = 55° from z and φ = 0° from x.", "The electrons' refractive index at low frequency is 3.180 for light polarised across c and 3.077 along it. Miller's ratio, the powder's d over the cube of the mean susceptibility of 8.90, is 0.029 pm/V. The run bounds its own numerical error at 0.29 pm/V in an entry of d."]}, "run_times": {"this_property": ["r²SCAN DFPT Raman tensors and χ⁽²⁾ with their ground state (8 atoms, 72 k-points, 676-point k-mesh for the density and further k-points of its own for the field's response): 9.6 min on 16 vCPUs (AMD EPYC)."]}}